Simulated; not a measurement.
{"material": "amorphous Zr₅₅Ti₄₅ oxide", "nominal_atomic_percent": {"O": 66.67, "Ti": 15.0, "Zr": 18.33}, "how_its_cells_were_made": "The learned potential PET-MAD-S 1.6 cooled 6 melts of about 100 atoms (starting temperature 3600 to 4000 K) at 79 to 88 K/ps, with its pressure corrected to DFT's, to 45% of their starting temperature, and then to 300 K in a few ps. VASP, in r²SCAN+rVV10 without spin, then relaxed each glass's atoms and volume at 0 K. Springs kept the hot anions from pairing. So fast a quench leaves more disorder than a real glass has, and the composition may really crystallise or unmix.", "cell": "Number 6 of 6. One cell's values scatter about the glass's.", "atoms_in_the_cell": {"O": 68, "Ti": 15, "Zr": 19}, "structure": {"method": "A learned potential's quench, last relaxed in r²SCAN+rVV10 by our DFT code.", "cubic_cell_side_angstrom": 10.687, "positions_angstrom": {"O": [[8.02, 6.97, 10.06], [4.42, 8.96, 2.86], [0.56, 4.25, 8.31], [10.3, 7.66, 1.21], [2.93, 5.41, 7.12], [4.62, 6.0, 3.0], [9.94, 1.87, 2.39], [9.69, 6.71, 8.2], [4.04, 7.18, 5.44], [6.67, 6.92, 4.5], [10.14, 9.64, 2.96], [8.21, 7.99, 6.63], [8.01, 9.39, 0.85], [2.72, 9.11, 0.62], [1.25, 2.44, 9.94], [3.71, 2.43, 6.93], [1.91, 7.65, 2.52], [1.12, 8.22, 7.54], [2.32, 2.4, 4.23], [0.58, 6.21, 5.94], [2.93, 5.33, 1.25], [8.53, 5.37, 6.19], [7.35, 0.93, 2.71], [2.18, 10.45, 3.84], [5.29, 0.36, 7.41], [7.9, 6.53, 1.89], [6.62, 4.37, 4.66], [9.52, 1.75, 10.29], [1.31, 1.52, 7.07], [10.52, 1.43, 4.69], [7.56, 4.12, 2.16], [9.14, 3.08, 7.24], [7.55, 9.13, 3.32], [3.45, 7.76, 7.84], [2.35, 0.91, 1.62], [0.49, 3.73, 5.69], [4.69, 0.62, 4.42], [3.99, 4.41, 4.87], [1.77, 4.99, 3.72], [9.33, 7.31, 3.91], [6.1, 7.47, 8.59], [4.9, 0.79, 1.81], [5.7, 5.17, 10.15], [5.95, 3.14, 8.18], [2.77, 10.31, 9.03], [6.89, 2.08, 5.66], [4.03, 1.75, 9.55], [7.82, 4.85, 8.67], [9.92, 0.18, 8.25], [1.86, 8.07, 4.95], [9.72, 5.08, 0.03], [10.6, 9.83, 5.83], [3.45, 4.34, 9.44], [3.71, 7.15, 10.15], [6.42, 2.81, 0.29], [7.87, 10.44, 5.44], [2.9, 10.36, 6.26], [7.99, 9.33, 8.93], [5.87, 5.56, 6.92], [9.94, 4.86, 3.6], [5.66, 9.2, 5.57], [0.3, 10.62, 0.65], [5.8, 7.91, 1.0], [1.12, 3.42, 1.57], [4.32, 3.02, 2.59], [10.54, 8.74, 9.59], [5.57, 10.05, 10.5], [1.22, 6.44, 9.91]], "Ti": [[10.25, 4.84, 6.87], [5.23, 5.78, 5.13], [7.78, 6.51, 8.02], [5.13, 3.3, 9.68], [0.32, 1.83, 0.82], [6.68, 8.54, 9.96], [2.24, 7.11, 6.51], [3.43, 1.31, 3.2], [1.15, 0.37, 5.59], [7.28, 8.55, 5.15], [3.43, 4.65, 2.92], [3.55, 0.79, 7.67], [10.09, 6.78, 10.16], [6.08, 0.51, 5.79], [8.85, 8.08, 2.21]], "Zr": [[9.02, 0.36, 3.81], [9.87, 8.89, 7.53], [10.53, 2.17, 8.37], [0.63, 6.68, 3.92], [2.16, 8.35, 9.34], [6.31, 2.57, 2.24], [1.33, 9.59, 2.12], [7.23, 3.77, 6.72], [2.53, 3.69, 6.08], [9.31, 10.35, 10.17], [0.38, 3.21, 3.58], [7.62, 5.07, 0.24], [3.72, 9.13, 4.77], [3.72, 0.26, 0.09], [4.45, 6.07, 8.56], [8.03, 5.5, 3.73], [3.86, 7.3, 1.48], [6.12, 9.78, 1.94], [1.68, 4.46, 10.4]]}}, "density": {"method": "The volume that VASP's r²SCAN+rVV10 gave after the learned potential's quench.", "known_error": "It was 4% from the measured density (root mean square) in 45 oxide glasses and dense films.", "g_per_cm3": 4.81}, "thermal_conductivity": {"method": "Calculated by the harmonic theory of Allen and Feldman, in r²SCAN+rVV10 without spin, by our plane-wave PAW DFT code. That relaxed the cell's atoms again at its volume, to 0.003 eV/Å, and found its force constants by perturbation theory, at 500 eV and Γ. They were interpolated to 4×4×4 wavevectors, with the long-ranged forces of the Born charges. A mode's diffusivity sums its couplings to the others by the heat flux, and we gave that sum's delta function a Gaussian's standard deviation of 1.2 meV, which is four spacings of the lower half of the modes. The modes have Bose–Einstein statistics, and the structure is frozen at every temperature. Anharmonicity, the long free paths of sound waves, any electrons' heat and a film's interfaces are left out.", "known_error": "It usually reads low, and it failed its check on films. For about 55 bulk oxide glasses at room temperature, it gave a median 0.8 of the measured value, and 0.65 to 1.1 for eight in ten. About a quarter of those were measured as diffusivities, which we multiplied by our own heat capacities. For 19 oxide and nitride films the median was 0.8 too, but that range was 0.5 to 1.6, and it predicted the changes between one laboratory's films no better than assuming none. In–Zn and In–Ga–Zn oxides read 0.45 to 0.75, and no oxide of Hf or Zr could be checked. Other temperatures are nearly unchecked, and the cold values can be much lower still, as Si₃N₄'s was at 100 K.", "at_300_k_w_per_m_k": 1.07, "along_x_y_and_z_at_300_k_w_per_m_k": [1.08, 1.06, 1.05], "by_temperature_w_per_m_k": {"100 K": 0.492, "150 K": 0.71, "200 K": 0.87, "250 K": 0.985, "300 K": 1.07, "400 K": 1.17, "500 K": 1.22, "600 K": 1.26}}, "dielectric_response": {"method": "Perturbation theory in r²SCAN+rVV10 by our DFT code, on a shifted 2×2×2 mesh, with the ions' part from the harmonic modes at Γ. One soft mode can dominate that part in a cell.", "known_error": "These weren't themselves checked against measurements. In 356 oxide cells both constants were a median 2% above those of a method in VASP, whose static constant erred by about 25% against measured oxides. That one was 1.6 to 1.8 times too high for five of nine films with much La or Zr, and only 0.4 to 0.6 of the four highest measured constants, those of Nb₂O₅, SrTa₂O₆, LaLuO₃ and a bismuth borate.", "electronic_dielectric_constant": 5.01, "static_dielectric_constant": 24.9, "mean_born_charges_e": {"O": -2.59, "Ti": 4.97, "Zr": 5.33}}, "run_times": ["r²SCAN+rVV10 relaxation, perturbation theory with a field and Allen–Feldman sums in our DFT code (102 atoms): 405 s on 16 vCPUs (AMD EPYC)."]}